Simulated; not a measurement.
{"material": "amorphous Ge₂₈Sb₇Si₆Te₅₉", "family": "selector and phase-change alloys", "design": {"base": "Te", "second": "Ge", "second_percent": 28, "third": "Sb", "third_percent": 7, "fourth": "Si", "fourth_percent": 6}, "nominal_atomic_percent": {"Ge": 28.0, "Sb": 7.0, "Si": 6.0, "Te": 59.0}, "method": "One cell of this glass, which learned potentials quenched from the melt and DFT then relaxed. One cell's values scatter about the glass's. The melts were cooled under a load, which was chosen to bring six trial glasses near their measured densities. So fast a quench leaves more disorder than a real glass has, and the composition may really crystallise or unmix. VASP then calculated the cells in r²SCAN+rVV10 at one k-point, without spin. A cell counts as relaxed if no force is over 0.15 eV/Å. A learned potential proposes how the ions follow a strain or a field, and directions in which it slides are pinned. That can leave one cell's modulus a fifth too high. The moduli are Voigt's averages, an upper bound. Neighbours are counted within 0.4 Å of the sum of their covalent radii but not across four-membered rings, and their means are over the atoms. The mean bond length averages each kind of bond's median. The formation energy is from the elements' crystals and molecules, whose runs had their own cutoff and k-meshes, with no correction. The electrons' responses are plain r²SCAN's. The spectrum is of independent electrons on a finer mesh, with the empty bands raised by HSE06's shift. Tauc's line is fitted where α is 100,000 to 400,000 per cm. The index is at 1550 nm, from that spectrum alone. The index leaves out the defects' absorption, below the Tauc gap or under 0.25 eV in r²SCAN. A nearly gapless cell's index can be a fifth from the others'.", "check_against_measurements": {"summary": "Against measurements on chalcogenide films and glasses, this method's mean error, and its root-mean-square error in a change, were: density 3% low and 4% (32 cases, and 1 with no value); Young's modulus 14% low and 20% (32 cases); index 7% high and 11% (18 cases); dielectric constant κ 4% high and 24% (8 cases, and 2 with no value); Tauc gap 22% low and 29% (27 cases). Over amorphous materials of all sorts, they were 1% high and 2% for 50 bond lengths, and 1% high and 13% for 53 coordination numbers. Between like materials the Tauc gap did no better than predicting no change. There were too few cases to judge dielectric constant κ. No formation energy or thermal conductivity was compared.", "properties": {"density": {"bar": "met", "least_change_taken_as_resolved": "10%"}, "Young's modulus": {"bar": "missed, with an error in a change of 20%, against a bar of 13% and 44% for predicting no change", "least_change_taken_as_resolved": "22%"}, "refractive index": {"bar": "missed, with an error in a change of 11%, against a bar of 3.5% and 22% for predicting no change", "least_change_taken_as_resolved": "13%"}, "mean bond length": {"bar": "missed, with an error in a change of 2.7% among films, against a bar of 2% and 22% for predicting no change", "least_change_taken_as_resolved": "4%"}, "mean coordination number": {"bar": "missed, with an error in a change of 13% (15% among films), against a bar of 10% and 69% for predicting no change", "least_change_taken_as_resolved": "17%"}}, "failed": {"Tauc gap, between like materials": "an error in a change of 29%, against a bar of 9% and 24% for predicting no change"}}, "atoms_in_the_cell": {"Ge": 28, "Sb": 8, "Si": 6, "Te": 60}, "density_g_per_cm3": 5.392, "youngs_modulus_gpa": 24.218, "mean_coordination": 2.824, "mean_bond_length_angstrom": 2.715, "formation_energy_ev_per_atom": 0.044, "static_dielectric_constant": 28.128, "refractive_index": 4.565, "tauc_gap_ev": 0.554, "bulk_modulus_gpa": 19.046, "shear_modulus_gpa": 9.401, "electronic_dielectric_constant": 16.008, "hse06_gap_between_levels_at_gamma_ev": 0.687, "failures": [], "structure_from_the_learned_potential": {"cubic_cell_side_angstrom": 14.827, "positions_angstrom": {"Ge": [[0.571, 9.329, 9.637], [1.209, 4.976, 10.294], [13.137, 10.569, 9.894], [4.703, 0.766, 13.819], [0.499, 13.063, 10.907], [6.834, 7.309, 10.118], [10.242, 6.709, 13.385], [8.03, 3.873, 5.933], [3.483, 4.967, 13.195], [10.595, 3.954, 11.439], [0.741, 13.875, 0.117], [11.99, 13.527, 0.814], [4.766, 13.49, 4.625], [8.084, 9.887, 7.802], [10.254, 11.004, 7.33], [12.702, 0.843, 10.588], [5.423, 14.192, 6.987], [14.594, 10.924, 2.603], [5.116, 4.229, 7.877], [12.487, 8.386, 3.583], [6.576, 5.397, 14.708], [9.106, 9.042, 1.608], [14.266, 3.047, 10.821], [10.625, 1.895, 1.67], [7.679, 11.273, 1.667], [8.546, 1.267, 13.031], [12.505, 14.186, 8.532], [0.238, 5.997, 2.599]], "Sb": [[6.676, 13.511, 10.455], [10.714, 11.595, 4.719], [10.53, 7.905, 10.334], [2.535, 8.511, 1.303], [4.412, 10.174, 8.912], [10.861, 10.596, 13.16], [2.518, 7.645, 5.415], [5.48, 7.501, 5.816]], "Si": [[3.808, 12.178, 0.55], [14.76, 3.311, 7.118], [9.088, 5.554, 2.557], [11.411, 1.827, 5.364], [7.327, 12.959, 14.701], [2.988, 1.275, 5.565]], "Te": [[10.633, 12.49, 9.445], [7.851, 14.179, 7.94], [9.08, 13.385, 12.93], [7.743, 3.913, 8.511], [8.408, 3.346, 1.573], [4.139, 1.583, 7.84], [10.096, 1.562, 10.501], [2.252, 10.009, 3.747], [4.963, 1.326, 4.013], [12.167, 3.381, 7.189], [6.797, 0.442, 0.716], [2.314, 0.025, 11.601], [9.843, 8.893, 4.532], [7.359, 10.147, 10.293], [11.842, 1.401, 14.244], [4.875, 7.142, 13.489], [5.589, 4.529, 5.116], [8.429, 7.291, 7.907], [0.729, 5.62, 7.804], [0.143, 3.896, 1.031], [0.696, 1.654, 8.806], [10.004, 14.332, 2.418], [1.134, 2.91, 4.902], [12.719, 8.672, 12.231], [8.882, 1.496, 5.187], [7.05, 7.049, 2.22], [1.729, 7.436, 11.117], [5.292, 12.24, 13.303], [3.626, 3.947, 10.783], [11.957, 5.567, 9.869], [12.447, 14.389, 5.882], [8.579, 8.882, 13.609], [4.582, 7.104, 8.487], [13.684, 6.216, 4.757], [14.138, 13.775, 2.45], [3.11, 14.448, 1.352], [4.496, 3.384, 0.174], [11.012, 6.516, 1.271], [8.341, 4.96, 12.301], [1.578, 11.182, 0.016], [2.874, 6.047, 2.899], [13.537, 10.437, 5.111], [11.937, 9.001, 7.963], [14.64, 12.648, 8.377], [4.121, 13.108, 9.078], [1.962, 9.946, 7.388], [6.289, 1.367, 11.4], [5.909, 10.6, 6.471], [11.593, 10.822, 1.081], [0.995, 5.66, 13.832], [12.321, 4.015, 13.385], [0.727, 1.844, 12.868], [5.152, 10.621, 2.049], [9.822, 5.508, 4.962], [1.848, 10.894, 11.338], [12.405, 2.841, 3.264], [13.093, 13.408, 12.211], [2.171, 13.764, 5.509], [7.811, 12.326, 4.083], [14.458, 8.197, 1.263]]}}, "structure_relaxed_by_dft": {"cubic_cell_side_angstrom": 14.942, "positions_angstrom": {"Ge": [[0.458, 9.34, 9.743], [1.283, 4.954, 10.368], [13.133, 10.904, 9.992], [4.699, 0.982, 13.958], [0.576, 13.137, 10.975], [7.258, 6.805, 9.585], [10.407, 6.605, 13.521], [8.088, 4.003, 6.039], [3.368, 5.169, 13.466], [10.725, 3.959, 11.5], [0.64, 13.915, 0.032], [11.793, 13.558, 0.788], [4.884, 13.692, 4.699], [8.132, 10.133, 7.88], [10.361, 11.132, 7.309], [12.764, 0.853, 10.818], [5.477, 14.43, 7.154], [14.844, 11.066, 2.598], [5.15, 4.261, 8.054], [13.047, 8.467, 3.964], [6.515, 5.476, 14.781], [9.247, 9.098, 1.277], [14.346, 3.061, 10.86], [10.613, 1.796, 1.666], [7.754, 11.26, 1.44], [8.649, 1.353, 13.11], [12.669, 14.427, 8.617], [0.33, 6.049, 2.672]], "Sb": [[6.765, 13.612, 10.678], [10.997, 11.692, 4.676], [10.657, 7.877, 10.163], [2.84, 8.647, 1.436], [4.558, 10.36, 9.206], [10.715, 10.645, 12.966], [2.45, 7.997, 5.589], [5.439, 7.79, 5.827]], "Si": [[3.724, 12.274, 0.538], [14.864, 3.231, 7.176], [9.138, 5.467, 2.51], [11.438, 1.881, 5.441], [7.231, 13.093, 14.796], [2.94, 1.261, 5.589]], "Te": [[10.789, 12.624, 9.427], [7.899, 14.476, 8.198], [9.044, 13.51, 13.075], [7.901, 4.13, 8.694], [8.417, 3.267, 1.551], [4.001, 1.699, 7.89], [10.121, 1.515, 10.619], [2.322, 10.29, 3.813], [4.883, 1.384, 4.018], [12.267, 3.494, 7.23], [6.69, 0.406, 0.807], [2.303, 0.031, 11.799], [10.446, 8.964, 4.125], [7.608, 10.358, 10.379], [11.943, 1.301, 14.388], [4.747, 7.355, 13.895], [5.606, 4.694, 5.362], [8.567, 7.608, 7.385], [1.154, 5.38, 7.763], [0.197, 3.993, 1.063], [0.585, 1.538, 8.871], [9.909, 14.393, 2.535], [0.914, 2.681, 4.886], [12.617, 8.687, 12.184], [8.881, 1.571, 5.354], [7.061, 6.895, 2.16], [1.741, 7.449, 11.156], [5.203, 12.304, 13.39], [3.775, 4.165, 11.069], [12.287, 5.556, 10.041], [12.516, 14.582, 5.973], [8.605, 8.719, 13.536], [4.722, 7.238, 8.487], [13.836, 6.137, 4.846], [14.072, 13.731, 2.361], [2.965, 14.495, 1.384], [4.436, 3.55, 0.312], [11.069, 6.468, 1.273], [8.496, 4.89, 12.563], [1.48, 11.194, 0.036], [2.954, 6.223, 2.981], [13.883, 10.623, 5.257], [12.103, 9.167, 7.986], [14.743, 12.791, 8.423], [4.176, 13.269, 9.265], [2.087, 10.125, 7.626], [6.334, 1.444, 11.612], [5.873, 10.804, 6.678], [11.558, 10.791, 0.748], [0.817, 5.813, 13.938], [12.418, 3.941, 13.498], [0.595, 1.803, 12.983], [5.195, 10.787, 2.102], [9.96, 5.424, 4.885], [1.849, 10.914, 11.418], [12.423, 2.717, 3.263], [13.229, 13.368, 12.218], [2.298, 13.79, 5.556], [8.01, 11.796, 4.046], [14.397, 8.317, 1.556]]}}, "run_times": ["melt and quench on a learned NEP in LAMMPS, and an anneal on PET-MAD-S 1.6, 6 runs (96 to 102 atoms): 1,219 to 1,561 s each on 4 vCPUs (AMD EPYC).", "r²SCAN+rVV10 relaxation in VASP, 6 runs (96 to 102 atoms): 454 to 2,130 s each on 16 vCPUs (AMD EPYC).", "r²SCAN response to a field in VASP, 2 runs (96 to 102 atoms): 1,771 to 4,365 s each on 16 vCPUs (AMD EPYC).", "r²SCAN+rVV10 force constants in VASP, 2 runs (96 to 102 atoms): 554 to 628 s each on 16 vCPUs (AMD EPYC, Intel Xeon).", "r²SCAN+rVV10 elastic constants in VASP, 6 runs (96 to 102 atoms): 783 to 1,331 s each on 16 vCPUs (AMD EPYC, Intel Xeon).", "HSE06 levels in VASP, 4 runs (96 to 102 atoms): 154 to 208 s each on 16 vCPUs (AMD EPYC, Intel Xeon).", "r²SCAN optical spectrum in VASP, 4 runs (96 to 102 atoms): 586 to 1,001 s each on 16 vCPUs (AMD EPYC).", "r²SCAN response to a field in VASP, with no result, 2 runs: 108 to 111 s each on 16 vCPUs (AMD EPYC)."]}